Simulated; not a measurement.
{"formula": "NaBaP3O9", "space_group": "P2_12_12_1", "property": "lattice thermal conductivity", "of": {"temperature_K": 300}, "method": {"name": "the phonons' Boltzmann equation with three-phonon, four-phonon and isotope scattering, and wave-like tunnelling between branches, on forces from r²SCAN", "program": "The DFT code, and phono3py 4.13, with our own scripts for the force constants, the four-phonon rates and the isotopes' scattering", "known_error": "In our test of r²SCAN near 300 K on 44 crystals that are bonded in three dimensions, it lay typically 13% above single crystals' measured values and 50% above polycrystals', and one in ten was off by a factor of 2. Our first tests had four-phonon rates from the quartic constants alone. With this record's method, on r²SCAN's or r²SCAN+rVV10's forces from the DFT code, 68 crystals' conductivities near 300 K lay a median of 12% above their measured values, and missed them by a factor of 1.3 on average. Most of those have no molecular ion."}, "notes": ["The conductivity is a mean over directions, for the perfect lattice as it is at 0 K, whether or not that survives to this temperature.", "The force constants were fitted to the forces in 70 randomly displaced supercells, with Born charges found by perturbation theory with r²SCAN.", "The strongest bonds set the cubic forces' share, which says little of a loosely held atom.", "The carriers' medians are weighted by the heat that each mode carries, and that of the free path needn't be the product of the other two. These medians follow whichever modes still carry the heat, so more scattering can raise them.", "Branches are counted from the lowest at each wavevector.", "The phonons' mesh has 63 wavevectors, and a listed mode's share of the heat is that of all its equivalent wavevectors together. The modes nearest Γ also stand for the longer waves that the mesh misses, so their shares, and those of the lowest frequencies, depend on the mesh.", "Tunnelling between branches is in the conductivity, and is left out of the shares of the heat and of the medians.", "An element's sites are numbered in the order in which the structure lists them.", "Wavevectors q are in the reciprocal axes of the conventional cell.", "The remaining notes are on the crystal's structure and ground state.", "The gap in r²SCAN is typically 20 to 30% too narrow, by our tests."], "structure": {"cell": {"a": 5.773, "b": 11.09, "c": 12.32}, "sites": [["Na", "4a", 0.102, 0.0245, 0.3647], ["Ba", "4a", 0.0965, 0.3925, 0.4176], ["P", "4a", 0.09, 0.2996, 0.6854], ["P", "4a", 0.1022, 0.6512, 0.6438], ["P", "4a", 0.115, 0.9121, 0.6292], ["O", "4a", 0.0106, 0.0611, 0.9275], ["O", "4a", 0.0218, 0.999, 0.5481], ["O", "4a", 0.0846, 0.1805, 0.7593], ["O", "4a", 0.0816, 0.4028, 0.7766], ["O", "4a", 0.1062, 0.7785, 0.58], ["O", "4a", 0.1224, 0.8038, 0.8846], ["O", "4a", 0.1576, 0.062, 0.1807], ["O", "4a", 0.169, 0.3741, 0.1943], ["O", "4a", 0.1845, 0.6931, 0.1271]], "relaxed_in": "r²SCAN", "starting_structure": "a measured one from the Crystallography Open Database"}, "values": {"conductivity_W_per_m_K": 0.96, "conductivity_by_axis_W_per_m_K": {"a": 0.79, "b": 1.1, "c": 0.99}, "isotopically_pure_conductivity_W_per_m_K": 0.96, "conductivity_in_100_nm_grains_W_per_m_K": 0.81, "conductivity_by_axis_within_one_100_nm_grain_W_per_m_K": {"a": 0.67, "b": 0.93, "c": 0.82}, "frequency_below_which_heat_is_carried_in_100_nm_grains_cm-1": {"50%": 39, "90%": 120}, "percent_of_heat_by_the_lowest_three_branches_in_100_nm_grains": 67, "lattice_thermal_diffusivity_mm2_per_s": 0.49, "isochoric_heat_capacity_MJ_per_m3_K": 1.94, "heat_carriers": {"median_free_path_nm": null, "median_speed_km_per_s": 2.3, "median_lifetime_ps": null, "percent_of_heat_capacity_that_carries_half_the_heat": null}, "frequency_below_which_heat_is_carried_cm-1": {"50%": 39, "90%": 97}, "percent_of_heat_by_frequency_cm-1": {"0 to 50": 75, "50 to 100": 16, "100 to 150": 3, "150 to 200": 1, "200 to 250": 0, "250 to 300": 0, "300 to 350": 1, "350 to 400": 0, "over 400": 5}, "percent_of_heat_by_branch": {"1": 37, "2": 26, "3": 10, "4": 6, "5": 3, "6": 2, "7 to 168": 17}, "modes_that_carry_the_most_heat": [{"branch": 1, "at": "q = (1/7, 0, 0)", "equivalent_wavevectors": 2, "frequency_cm-1": 20, "speed_km_per_s": 2.4, "lifetime_ps": null, "percent_of_heat": null}, {"branch": 1, "at": "q = (0, 0, 1/3)", "equivalent_wavevectors": 2, "frequency_cm-1": 22, "speed_km_per_s": 2.3, "lifetime_ps": null, "percent_of_heat": null}, {"branch": 1, "at": "q = (1/7, 1/3, 1/3)", "equivalent_wavevectors": 8, "frequency_cm-1": 36, "speed_km_per_s": 2.2, "lifetime_ps": null, "percent_of_heat": null}, {"branch": 2, "at": "q = (0, 1/3, 1/3)", "equivalent_wavevectors": 4, "frequency_cm-1": 39, "speed_km_per_s": 2.6, "lifetime_ps": null, "percent_of_heat": null}, {"branch": 3, "at": "q = (0, 1/3, 0)", "equivalent_wavevectors": 2, "frequency_cm-1": 45, "speed_km_per_s": 3.2, "lifetime_ps": null, "percent_of_heat": null}, {"branch": 1, "at": "q = (0, 1/3, 0)", "equivalent_wavevectors": 2, "frequency_cm-1": 29, "speed_km_per_s": 2.7, "lifetime_ps": null, "percent_of_heat": null}, {"branch": 1, "at": "q = (1/7, 1/3, 0)", "equivalent_wavevectors": 4, "frequency_cm-1": 29, "speed_km_per_s": 2.3, "lifetime_ps": null, "percent_of_heat": null}, {"branch": 2, "at": "q = (0, 0, 1/3)", "equivalent_wavevectors": 2, "frequency_cm-1": 25, "speed_km_per_s": 2.6, "lifetime_ps": null, "percent_of_heat": null}], "heat_capacity_weighted_anharmonic_linewidth_percent_of_frequency": 2.4, "cubic_forces_at_classical_thermal_displacements_percent_of_harmonic": 14, "four_phonon_percent_of_heat_carrying_phonons_scattering": 9, "tunnelling_percent_of_conductivity": 23}, "ground_state": {"method": "r²SCAN", "program": "dft", "energy_above_hull_meV_per_atom": 0, "magnetic_order": "none"}, "notes_on_the_results": {"notes": ["The isotopes' scattering is by Tamura's formula, with each atom's density of modes from our own sum over 5,952 wavevectors, in place of phono3py's widths.", "The four-phonon rates are our own sum of the golden rule. Beside the quartic constants, their amplitude has the cubic ones in second order, which cancel much of the quartic term where stiff bonds swing.", "Resonances, which the three-phonon rates already count, are subtracted from the four-phonon ones, and a rate that then falls below zero is set to zero.", "The conductivity may not be converged, since the mesh of phonons has only 63 wavevectors.", "The value along a is rough, since in the relaxation-time approximation it changes by 32% between a coarser mesh of phonons and this one.", "In a piezoelectric crystal single modes' lifetimes are sensitive to the dynamical quadrupoles, which are left out. So the listed modes have no lifetimes or shares of the heat, and only the speed is given for the carriers.", "The conductivity would be 8% higher without four-phonon scattering, and unchanged in the relaxation-time approximation.", "Our own correction for the longest sound waves, which phono3py's mesh samples poorly, gives 20% of the conductivity.", "The grains' walls are taken to scatter every phonon. The conductivity in grains includes 0.22 W/(m K) of tunnelling, which was calculated again with the walls' scattering added to the modes' widths. The values by axis within one grain include tunnelling.", "Tunnelling isn't calculated again for the mean values without four-phonon scattering and with one isotope of each element, but is held at 0.22 W/(m K).", "By the fitted force constants, the lowest optical mode at Γ is 54 cm⁻¹, moving the atoms mostly along a, with 38% of its kinetic energy on O, 33% on Ba and 25% on P (12% on P1); and the lowest mode of the waves that double the cell, at q = (0, 0, 1/2), is 32 cm⁻¹, moving the atoms mostly along a, with 36% of its kinetic energy on Ba, 36% on O and 23% on P. Under 40 cm⁻¹ the fit can be off by tens of cm⁻¹, and can hide a weak instability. A mode can be low because its atoms are heavy, so these shares needn't show which atom is held most loosely.", "A separate calculation of its harmonic spectrum, by frozen waves, found no imaginary mode at its own wavevectors."]}, "run_times": {"this_property": ["Drawing of randomly displaced supercells: 7 s on 4 vCPUs (AMD EPYC).", "r²SCAN single point, 74 runs: from 6 s (168 atoms, 1 k-point) to 1.8 min (280 atoms, 3 k-points) on 16 vCPUs, summing to 42 min.", "r²SCAN DFPT permittivity and Born charges with their ground state (56 atoms, 12 k-points, further k-points of its own for the field's response): 87 s on 16 vCPUs (Intel Xeon).", "phono3py and our own script, phonon Boltzmann transport with three-phonon scattering and randomly sampled four-phonon processes, after a fit of force constants to given forces (56 atoms, 63 three-phonon q-points): 27 min on 60 vCPUs (AMD EPYC).", "Together these used 39 vCPU-hours."]}}